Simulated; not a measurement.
{"formula": "Sc2CF2", "space_group": "P-3m1", "property": "point defect", "of": {"defect": "Sc vacancy"}, "method": {"name": "r²SCAN+rVV10 supercell at one k-point, searched from several starting structures in PBEsol, corrected for its size, and set against HSE06's band edges", "program": "VASP 6.6.1, with our DFT code for the band edges and the permittivity, and pydefect 0.10.1 for the correction"}, "notes": ["Charges from +3 to −3 were calculated, in a supercell of 90 atoms whose images lie 9.9 Å apart. There, at one mean-value k-point, away from Γ, VASP relaxed 37 defect structures with PBEsol, and then, with r²SCAN+rVV10, the best at each charge that the defect held. A relaxation stops, often at its first step in the second functional, once it is predicted to gain under 4 meV more in the first or 8 meV in the second, and that gain is counted. One that runs out of steps may have up to 50 meV left. The size correction (after Kumagai and Oba) uses a static permittivity of 10 to 31 by axis.", "F₂ is taken as no richer than at 1000 K and 1 bar, and all else is at 0 K.", "Each charge's spin was chosen at a k-point that splits degenerate levels, and in PBEsol unless another came close there, so a higher one may be the true one. Only the nearest neighbours are listed, so longer bonds may be left out.", "The remaining notes are on the crystal's structure and ground state.", "The gap in r²SCAN+rVV10 is typically 20 to 30% too narrow, by our tests."], "caution": "Some of these results are doubtful; see the notes after them.", "values": {"host_band_gap_eV": 1.85, "stable_charges": null, "transition_levels": [{"charges": "0/-2", "above_valence_band_eV": null, "below_conduction_band_eV": null}, {"charges": "-2/-3", "above_valence_band_eV": 1.19, "below_conduction_band_eV": 0.67}], "formation_energy_with_fermi_level_at_valence_band_top_eV": {"0": null, "-1": 6.27, "-2": 7.11, "-3": 8.3}, "formation_energy_with_fermi_level_in_mid_gap_eV": null, "growth_for_these_energies": {"favours_the_defect": "most", "chemical_potentials_from_elements_at_0_K_eV": {"Sc": -1.68}, "in_equilibrium_with": ["elemental C", "solid ScF₃ from the Materials Project"]}, "opposite_growth": {"chemical_potentials_from_elements_at_0_K_eV": {"Sc": 0.0}, "in_equilibrium_with": ["elemental Sc"], "adds_to_formation_energy_eV": 1.68}, "unpaired_electrons": {"-2": 1, "-3": 0}, "capture_of_a_carrier": {"charge_before": -1, "captures": "electron", "zero_phonon_line_eV": 1.01, "relaxation_energy_eV": 0.53, "mean_phonon_energy_meV": 54, "huang_rhys_factor": 9.8, "classical_barrier_to_nonradiative_capture_eV": 0.11, "emission_peak_if_radiative_eV": 0.48, "emission_width_at_300_K_eV": 0.45}}, "structure": {"cell": {"a": 3.302, "c": 6.435}, "sites": [["Sc", "2d", "1/3", "2/3", 0.1954], ["C", "1a", 0, 0, 0], ["F", "2d", "1/3", "2/3", 0.6367]], "relaxed_in": "r²SCAN+rVV10", "starting_structure": "a calculated one from the Open Quantum Materials Database"}, "ground_state": {"method": "r²SCAN+rVV10", "program": "our DFT code", "energy_above_hull_meV_per_atom": 0, "magnetic_order": "none"}, "notes_on_the_results": {"notes": ["Aligned by the mean electrostatic potential, HSE06's valence-band top lies 0.21 eV below r²SCAN+rVV10's, and its conduction-band bottom 0.39 eV above r²SCAN+rVV10's, whose gap is 1.25 eV with the supercell's settings. Unless it is said below, a deep level stays put while those edges move, so its depth changes by that edge's shift.", "At a charge of −3, its 3 nearest F (at first 2.19 Å away) move about 0.4 Å outwards, and its 3 nearest C (at first 2.28 Å away) move about 0.15 Å outwards. At a charge of −2, with one unpaired electron and 62% of the atoms' spin on one C and one Sc, its 3 nearest F (at first 2.19 Å away) move about 0.35 Å outwards, and its 3 nearest C (at first 2.28 Å away) move about 0.1 Å outwards. At a charge of +3, one C atom nearby moves 2.6 Å, into the empty site, and then has 2 C at 1.35 Å.", "At a charge of −1 the defect can capture an electron from the conduction-band bottom, which frees 1.01 eV. The atoms then move, by 1.4 amu^½ Å in mass-weighted distance, and give 0.53 eV to phonons, so the emission peaks at 0.48 eV. Of that relaxation, 0.17 eV is the correction for the cell's size, mostly for the ions' polarisation beyond it. The motion and its forces are only those within the cell. By the forces that set off that motion, the phonons' mean energy is 54 meV, and so the Huang–Rhys factor is 9.8. That makes the band 0.40 eV wide at half its height in the cold, and 0.45 eV at 300 K. The two states' parabolas cross 0.11 eV up, which is the classical barrier to capture without light. Any error in HSE06's gap passes into these energies. This capture is at the level (−1/−2), 0.85 eV above the valence-band top and 1.01 eV below the conduction-band bottom. That isn't among the levels above, since the state at a charge of −1 misses being stable by 0.28 eV where it comes nearest. In that state, with two unpaired electrons and 87% of the atoms' spin on three C and three Sc, its 3 nearest F (at first 2.19 Å away) move about 0.3 Å outwards, and its 3 nearest C (at first 2.28 Å away) move about 0.1 Å outwards. Stiff modes rule the phonons' mean energy, so the Huang–Rhys factor is a lower bound. In our tests in GaN, this method's emission peaks were 0.15 to 0.9 eV too low.", "At a charge of −1 or above, the vacancy's holes can bond the anions around it in many ways. So further starting structures brought those anions together, or moved one towards the empty site. The most promising new structures, if any, were also relaxed in r²SCAN+rVV10, and count where it finds them clearly lower. A still lower one isn't ruled out. Not every starting structure settled in the search for a distortion that traps an electron at a charge of +3, so a lower state at a charge of +2 may have been missed.", "These further numbers aren't settled. A state at a charge of +2 isn't counted, since a carrier might trap itself more deeply. If it is counted, then by r²SCAN+rVV10's own states, at +3, +2, +1, 0, −1, −2 and −3, (0/−1) lies 0.34 eV inside the valence band, (+3/−2) lies 0.73 eV below the conduction-band bottom and the metastable (+3/+2) lies 0.34 eV below the conduction-band bottom. A carrier in a wide orbital is counted from its band edge there, and moves with it from r²SCAN to HSE06. The energy of an electron in a wide orbital depends on the cell. At its one k-point, the perfect crystal's lowest empty level lies 0.26 eV above the conduction-band bottom. At a charge of +2 the search for a trapped electron found one that is bound by 0.70 eV, but only 24% of it lies on its leading atom. The distortion that traps the electron costs 0.57 eV, so that its light would peak at 0.57 eV.", "Whether a charge more positive than 0 is stable isn't known, since that turns on an energy that this method can't give.", "These numbers aren't settled, and are only for information. The charges that came out stable are +3, −2 and −3. With the Fermi level at the valence-band top, the formation energy came out at 1.49 eV at a charge of +3, 4.68 eV at +1 and 6.21 eV or less at 0. A bound isn't a run's energy, but that of the next charge with a weakly bound carrier added. Counted from the valence-band top, the runs put the level (+3/−2) at 1.12 eV. In mid-gap the formation energy came out at 4.27 eV."], "on_the_method": {"known_error": "This sort of defect wasn't checked systematically, but donors' levels deeper than 0.1 eV were 0.4 eV from measured ones on average, and anion vacancies' 0.6 eV; formation energies were 0.5 eV off for Schottky and Frenkel pairs, nearly all in halides, and a like calculation of neutral oxygen vacancies was 0.8 eV off."}}, "run_times": {"this_property": ["Our DFT code, r²SCAN single point, 2 runs (5 atoms): 3 s (726 k-points) and 4 s (196 k-points) on 4 vCPUs (AMD EPYC).", "Our DFT code, r²SCAN single point with band energies, 2 runs (5 atoms, 196 k-points): 3 s (bands at 132 k-points) and 4 s (bands at 22 k-points) on 4 vCPUs (AMD EPYC).", "Our DFT code, HSE06 single point with band energies (5 atoms, 288 k-points, bands at 1 k-point): 20 s on 16 vCPUs (Intel Xeon).", "Our DFT code, r²SCAN single point with band energies (5 atoms, 375 k-points, bands at 4 k-points): 6 s on 4 vCPUs (Intel Xeon).", "Our DFT code, r²SCAN DFPT Γ-point phonons, permittivity and Born charges with their ground state (5 atoms, 288 k-points, further k-points of its own for the field's response): 47 s on 4 vCPUs (Intel Xeon).", "pydefect, finite-size charge corrections, 51 runs: 2 to 5 s each on 4 vCPUs (Intel Xeon), summing to 2.2 min.", "Its runs, timed or not, include those on the perfect crystal, and any on an element, but not those behind its hull of competing phases."]}}